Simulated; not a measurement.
{"formula": "Li4Al3Ge3O12Cl", "space_group": "P-43n", "property": "large polarons", "method": {"name": "r²SCAN, by Fröhlich's model and Feynman's solution of it, from the band masses, the Born charges and the vibrations at Γ", "program": "dft", "known_error": "In our tests on six simple semiconductors and halides, the electrons' coupling lay within 20% of the value that follows from measurements in five (listed by Devreese, arXiv:cond-mat/0004497) and was half of it in CuCl (whose measured phonon we took from memory), and holes, edges of d or f bands and compounds of Pb, Bi or Po weren't tested."}, "notes": ["Masses are in electron masses, at the polar phonons' energy from each band edge, and α is the Fröhlich coupling. The model leaves out short-range forces, which can trap a carrier whatever its α.", "The remaining notes are on the crystal's structure and ground state.", "The gap in r²SCAN is typically 20 to 30% too narrow, by our tests."], "caution": "Some of these results are doubtful; see the notes after them.", "structure": {"cell": {"a": 8.591}, "sites": [["Li", "8e", 0.1717, 0.1717, 0.1717], ["Al", "6c", 0.25, 0.5, 0], ["Ge", "6d", 0.25, 0, 0.5], ["O", "24i", 0.1002, 0.3634, 0.6371], ["Cl", "2a", 0, 0, 0]], "relaxed_in": "r²SCAN", "starting_structure": "a calculated one from the Materials Project"}, "values": {"electron_frohlich_coupling": 2.22, "electron_polaron_binding_meV": 158, "electron_polaron_mass_m_e": 0.79, "hole_frohlich_coupling": 14.5, "hole_polaron_binding_meV": null, "hole_polaron_mass_m_e": null, "mean_longitudinal_polar_phonon_meV": 69}, "ground_state": {"method": "r²SCAN", "program": "dft", "energy_above_hull_meV_per_atom": 12, "magnetic_order": "none"}, "notes_on_the_results": {"notes": ["ε∞ is 2.51 and ε₀ is 5.39, and 1/ε∞ − 1/ε₀, as a mean over directions, is 0.213. The longitudinal polar modes that screen most lie between 36 and 113 meV. One mean stands for them only roughly.", "Electrons, at Γ: the conductivity mass is 0.51, and α uses ⟨√m⟩² = 0.51. Summed over the polar modes, α is 2.22, and with a mean phonon of 69 meV the length √(ħ/2mω) is 10.4 Å. The polaron is bound by 158 meV, and its mass is 0.79.", "Holes, at Γ: the conductivity mass is 14, and α uses ⟨√m⟩² = 22, over 3 bands. Summed over the polar modes, α is 14.55, and with a mean phonon of 69 meV the length √(ħ/2mω) is 1.6 Å. The polaron is bound by 1750 meV, and its mass is 17000. With the band's anisotropy, the coupling is taken to add to the polaron's mass as α = 16.51 would in a round band. The bands' mixing, which is left out, would make the polaron heavier. By direction and band, the masses run from about 3.0 to 170 or more, so one mass stands for them only roughly. The polaron's binding and mass count as no value, since so strongly coupled a carrier may well trap itself and hop, which a large polaron's model doesn't describe."]}, "run_times": {"this_property": ["r²SCAN DFPT Γ-point phonons, permittivity and Born charges with their ground state (46 atoms, 3×3×3 k-mesh, further k-points of its own for the field's response): 88 s on 16 vCPUs (AMD EPYC).", "r²SCAN single point with band energies (46 atoms, 3×3×3 k-mesh, bands at 49 k-points): 55 s on 16 vCPUs (AMD EPYC).", "Together these used 38 vCPU-minutes."]}}